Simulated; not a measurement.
{"property": "adsorption energy", "adsorbate": "H2O2", "adsorbate_name": "hydrogen peroxide", "adsorbate_formula": "H2O2", "surface": "bare anatase TiO₂(101)", "series": ["Adsorption of oxidants on bare anatase TiO₂(101), changing the oxidant", "Adsorption of H2O2 on bare oxides, changing the oxide"], "definition": "The energy of the slab with one adsorbate, less those of the relaxed clean slab and the free adsorbate, so that a negative one means binding. It has no zero-point, thermal or spin–orbit term.", "method": "Plane-wave PAW DFT, with a dipole correction and Gaussian smearing of 0.01 eV, extrapolated to none. r²SCAN+rVV10 relaxed the slabs at a cutoff of 570 eV with the Γ point. rev-vdW-DF2, RPBE-D3, HSE06-D3 and ωB97M-V are self-consistent single points on those structures, at 510 eV (570 for ωB97M-V). D3 is the dftd3 library's, with zero damping for RPBE and Becke–Johnson damping for HSE06. The free adsorbate is in a box, at Γ. The DFT code's cutoffs are the middle of a smooth edge, and its single points have its search for lower electronic states. The slab's runs have no spin, and that with the adsorbate was tested for a magnetic state.", "slab": "The slab was cut from the bulk crystal, with 4 corrugated layers, of which the lowest is held. Its back is bare and relaxed. Its cell has 96 O and 48 Ti, and one adsorbate on one side, which is 0.86 per nm².", "search": "The learned potential PET-MAD with D3 proposed poses from 80 starts and 48 further moves. DFT took a few steps in 10 trials, and went on to relax 3. The search was for the whole molecule, and didn't look for its reactions, whose products may lie much lower. Starts were put in contact, so a barrier may lie between the gas and a structure here.", "known_errors": "Against 25 measured energies of small molecules on bare MgO, TiO₂ and ZnO, r²SCAN+rVV10 passed our check. It missed them by 0.12 eV on average (20% of their mean), always binding too strongly, and changes between like cases by 0.08 eV (23%). The other methods' errors in the energies were 9% in rev-vdW-DF2, 17% in RPBE-D3, 24% in HSE06-D3 and 19% in ωB97M-V. In 76 adsorptions of molecules on silicon and, less often, its oxide and nitride, mostly weak ones, the mean differences from our values corrected to CCSD(T) were 8% (0.05 eV) for r²SCAN+rVV10, 10% for rev-vdW-DF2, 12% for ωB97M-V, 15% for RPBE-D3 and 17% for HSE06-D3. In 70 random cases, two searches that were at least as thorough as this one differed by over 0.05 eV in five (by up to 1.2 eV, or about 50%), and in a sixth only one of them found a minimum with the molecule whole. So a lower structure is missed in a few per cent or more. In 25 cases, 1.3 to 2 times the area moved the energy by 0.02 eV on average (1%), and 0.19 at most. In 27 cases on nine crystalline faces, a slab half as thick again moved it by 0.01 eV on average (1%) and 0.08 at most, but on rutile TiO₂(110) the thickness moved it by up to 0.3 eV (12%).", "adsorption_energy_eV": {"r²SCAN+rVV10": -1.09, "rev-vdW-DF2": -0.95, "RPBE-D3": -0.85, "HSE06-D3": -0.97, "ωB97M-V": -1.02}, "agreement": "The 5 functionals agree on the sign. They span 0.24 eV, or 22% of r²SCAN+rVV10's value.", "log10_of_the_desorption_rate_per_s": {"about": "Only an estimate, which takes the binding energy for the barrier. Its prefactor of 1e15 per second is assumed, and could be off by two or three powers of ten. Each 0.1 eV of error in the energy is about another, and r²SCAN+rVV10 mostly binds too strongly, so the true rate is probably higher, and may lie outside the range. A reaction may come first.", "150 °C": {"r²SCAN+rVV10": 2, "range_over_the_functionals": [2, 5]}, "300 °C": {"r²SCAN+rVV10": 5, "range_over_the_functionals": [5, 8]}}, "in_r²SCAN+rVV10": {"geometry": {"about": "A bond here is a distance within 0.4 Å of the sum of two covalent radii, or 0.3 Å with H.", "binding": "1 of its O is bonded to 1 Ti of the surface. It donates 2 hydrogen bonds.", "bonds_to_the_surface": {"adsorbate O (which had bonds to 1 H and 1 O) to surface Ti (which had bonds to 5 O)": {"ang": [2.25], "bond_index_ICOBI": [0.24]}}, "hydrogen_bonds_ang": [{"adsorbate O–H···O": 1.79}, {"adsorbate O–H···O": 2.17}], "height_of_its_lowest_O_over_the_outermost_O_ang": 1.19, "its_most_changed_bonds_free_and_adsorbed_ang": {"O–H": [[0.966, 0.986], [0.965, 0.976]], "O–O": [[1.451, 1.443]]}, "angles_free_and_adsorbed_deg": {"at its bonded O": [[100.2], [103.5]]}, "largest_move_in_the_slab_but_for_H_ang": {"Ti": 0.16}, "shortest_distance_to_its_periodic_images_ang": 9.17}, "parts_of_the_energy_eV": {"straining_the_slab": 0.24, "straining_the_adsorbate": 0.09, "joining_the_two_in_those_shapes": -1.42}, "rVV10's_term_within_the_whole_eV": -0.17, "bader_charges_e": {"net_on_the_adsorbate's_atoms": 0.01, "at_its_closest_bonds_before_and_after": {"adsorbate O (which had bonds to 1 H and 1 O)": [-0.57, -0.67], "surface Ti (which had bonds to 5 O)": [2.29, 2.33]}}, "dipole_of_the_free_adsorbate_debye": 1.75, "shift_of_the_vacuum_level_on_adsorption_eV": 0.15, "vibrations": {"about": "Harmonic and unscaled. The slab is fixed but for atoms bonded to the adsorbate (unless 6.5 or more times as heavy as their partner), so some modes are partly the slab's. The zero-point change is with all of it fixed. The adsorbed list has only modes with over 12% of their kinetic energy on the adsorbate. Modes against the surface are rough, and those under 100 cm⁻¹ aren't listed.", "free_per_cm": [3758, 3757, 1439, 1333, 942, 377], "adsorbed_per_cm": [3575, 3360, 1522, 1396, 949, 691, 554, 342, 278, 190, 165, 133], "change_of_zero_point_energy_on_adsorption_eV": 0.08}, "other_relaxed_structures": [{"binding": "1 of its O is bonded to 1 Ti of the surface. It donates 1 hydrogen bond.", "closest_bonds": ["adsorbate O (which had bonds to 1 H and 1 O) to surface Ti (which had bonds to 5 O), 2.25 Å"], "energy_from_the_same_zero_eV": -1.01}], "structure": {"about": "In Å, from the slab's nearest atom, with z along the outward normal.", "cell_ang": [[11.325, 0.0, 0.0], [0.0, 10.247, 0.0], [0.0, 0.0, 30.0]], "adsorbate": ["O -2.03 2.29 1.22", "O -0.94 1.72 1.97", "H -2.68 1.56 1.18", "H -0.55 1.08 1.32"], "nearest_atoms_of_the_slab": ["O 0.00 0.00 0.00", "O -3.66 0.01 0.00", "Ti -1.83 3.46 -0.69", "O -3.74 2.96 -0.63", "O 0.06 2.96 -0.63", "O -1.84 1.55 -1.51", "Ti 0.04 1.16 -1.47", "Ti -3.72 1.16 -1.47", "O -1.83 5.10 0.09", "Ti 0.04 -1.63 -0.86", "O 1.94 1.52 -1.42"]}}, "orbital_levels_from_the_vacuum_eV": {"about": "A thin slab's edges differ from a thick crystal's, and may be those of either face. An empty level within 1.2 eV of the vacuum is left out.", "r²SCAN+rVV10": {"clean_slab_over_the_whole_zone": {"highest_filled": -7.73, "lowest_empty": -4.96}, "free_adsorbate": {"highest_filled": -6.84}, "clean_slab_on_the_mesh": {"highest_filled": -7.85, "lowest_empty": -4.96}, "with_the_adsorbate_on_the_mesh": {"highest_filled": -7.87, "lowest_empty": -5.12, "shares_of_those_on_the_adsorbate": [0.73, 0.0]}}, "HSE06": {"clean_slab_over_the_whole_zone": {"highest_filled": -8.46, "lowest_empty": -4.55}, "free_adsorbate": {"highest_filled": -7.98}, "clean_slab_on_the_mesh": {"highest_filled": -8.58, "lowest_empty": -4.55}, "with_the_adsorbate_on_the_mesh": {"highest_filled": -8.72, "lowest_empty": -4.71, "shares_of_those_on_the_adsorbate": [0.06, 0.0]}}}, "runs_below": "They are those on the slab with its adsorbate, and any that ran out of memory. The references' had like inputs, and are left out with their warnings. The first steps were stopped after six on purpose, which the DFT code can call a failure.", "run_times": ["search for poses with the learned potential PET-MAD-S 1.6.0 and D3 (148 atoms): 2,282 s on 16 vCPUs (AMD EPYC).", "r²SCAN+rVV10 first steps from several poses in the DFT code, 3 runs (148 atoms): 247 to 483 s each on 8 vCPUs (AMD EPYC).", "r²SCAN+rVV10 relaxation, 3 runs (148 atoms): 55 to 153 s each on 8 vCPUs (AMD EPYC).", "r²SCAN+rVV10 forces at displaced structures, for vibrations, in the DFT code (148 atoms): 1,153 s on 8 vCPUs (AMD EPYC).", "r²SCAN+rVV10 single point, 2 runs (148 atoms): 277 to 359 s each on 8 vCPUs (AMD EPYC).", "rev-vdW-DF2 and RPBE single points (148 atoms): 69 s on 8 vCPUs (AMD EPYC).", "HSE06 single point (148 atoms): 17 s on one H200.", "ωB97M-V single point (148 atoms): 39 s on one H200."]}